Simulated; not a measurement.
{"formula": "Ba3Cu", "space_group": "Cmcm", "property": "orbital make-up of the electronic states", "method": {"name": "r²SCAN+rVV10, with Löwdin's projections of the states", "program": "our DFT code", "known_error": "In our tests on 61 crystals, our DFT code and VASP agreed within 0.05 eV on a centre and 1 point on a share nine times in ten, but another choice of orbitals often changes a share by 10 to 60% of itself, and typically moves a centre by 0.1 eV, or by 0.3 for an early metal's d and 0.7 for a metal's p."}, "notes": ["Our DFT code projects the states on free atoms' orbitals, made orthogonal by Löwdin's method, and our own script averages over energy, so counts and shares are approximate.", "A shell's centre is the mean energy of the middle 80% of its filled states, over all its element's atoms, and its marks are the means around their 10% and 90% points. Its count includes its share of the bonds, so a formally empty shell has one too.", "Energies are from the Fermi level, and states are counted down to −12 eV, or −17 for Ba 5p. A shell may have gaps between its marks, so its centre is a mean and needn't be a level. Weight in a distant band can pull a mark far out, and the centre too.", "Densities of states are of both spins, and are converged to about 5%, except beside narrow peaks and in dips. Those at the Fermi level are averaged over about 0.1 eV, so beside a steep edge they take in its tail.", "The rest of the states lies in shells that aren't named, such as most elements' outer s, or in no orbital, as between the atoms. Most metals' empty p shells aren't projected on, so their neighbours' counts and shares take in part of that weight.", "The empty d shell of Ba is projected on for the shares, and not for the counts.", "The d shell of Ba is wide enough to take in part of the neighbours' states, so its weight at the Fermi level can be too high.", "These states are calculated without spin–orbit coupling, which would split Ba 5p."], "structure": {"cell": {"a": 11.497, "b": 14.983, "c": 4.424}, "sites": [["Ba", "4c", 0, 0.1217, 0.25], ["Ba", "8g", 0.1746, 0.3699, 0.25], ["Cu", "4c", 0, 0.7249, 0.25]], "relaxed_in": "r²SCAN+rVV10", "starting_structure": "a calculated one from the Alexandria database"}, "values": {"filled_shells": {"Ba 5p": {"electrons_per_atom": 6.0, "centre_eV": -14.41, "lower_mark_eV": -14.7, "upper_mark_eV": -14.2}, "Cu 3d": {"electrons_per_atom": 9.9, "centre_eV": -2.7, "lower_mark_eV": -2.8, "upper_mark_eV": -2.6}}, "states_at_the_fermi_level_per_eV_per_atom": 0.57, "mean_states_per_eV_per_atom_in_ranges_from_the_fermi_level": {"−1.5 to 0 eV": 0.81, "−0.3 to 0 eV": 0.99, "0 to 0.3 eV": 0.44, "0 to 1.5 eV": 1.39}, "shares_at_the_fermi_level_percent": {"Ba 5d": 78, "Cu 3d": 1, "the rest": 21}, "states_at_the_fermi_level_per_eV_per_atom_of_its_element": {"Ba 5d": 0.59, "Cu 3d": 0.031}}, "ground_state": {"method": "r²SCAN+rVV10", "program": "our DFT code", "energy_above_hull_meV_per_atom": null, "magnetic_order": "antiferromagnetic"}, "notes_on_the_results": {"notes": ["Within 1.5 eV of the Fermi level the density of states, per eV and atom and averaged over about 0.1 eV, is highest (1.96) at +1.00 eV. Within 1.5 eV of the Fermi level it is lowest (0.20) at the lower end of that range.", "The remaining notes are on the crystal's structure and ground state.", "The spin density's absolute value adds up to 1.58 μB per formula unit, and the moments within atomic spheres, without their signs, to 0.07. Before it's relaxed, this state lies 13.1 meV per atom below the one without spin. DFT often gives a metal weak moments that the real one lacks, so this one's may not be real.", "The energy above the hull has no value, since the competing phases weren't searched for spins that no one atom holds, which could lower them too. The crystal's state without spin lies at least 85 meV per atom above the hull, by our list of measured and predicted phases in the same method, and perhaps much more. Another structure of this formula, one from Alexandria in space group Cmcm too but with its atoms arranged differently, lies 23 meV per atom below the crystal's state without spin."]}, "run_times": {"this_property": ["Our DFT code, r²SCAN+rVV10 single point with density of states, 2 runs (8 atoms, 128 k-points, 960-point k-mesh for the density of states, spin-polarised): 18 to 20 min each on 4 vCPUs (Intel Xeon).", "Our DFT code, r²SCAN+rVV10 single point with density of states, 2 runs (8 atoms, 128 k-points, 960-point k-mesh for the density of states, spin-polarised): 4.9 to 5.7 min each on 16 vCPUs (Intel Xeon).", "Together these used 5.4 vCPU-hours.", "Of these, the runs added for the analysis of the shells (methods run: r²SCAN+rVV10) used 2.6 vCPU-hours.", "Of these, the runs added for the analysis of the Fermi level (methods run: r²SCAN+rVV10) used 2.7 vCPU-hours.", "A calculation may also rest on runs that weren't added for it."]}}